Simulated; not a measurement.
{"formula": "SrPdScSe3", "space_group": "Cmcm", "property": "plasma frequency and Fermi velocity", "method": {"name": "r²SCAN", "program": "The DFT code and BoltzTraP2 26.3.1", "known_error": "In our tests on 28 metals, its plasma frequencies missed the measured ones by 13% in the median and were mostly too high, most of all in the magnets Fe and FeSn, at 1.7 and 2.6 times the measured."}, "notes": ["BoltzTraP2 interpolated the bands from 344 irreducible k-points. The sums over the Fermi surface are at 300 K, without spin–orbit coupling. The plasma frequency is Drude's, unscreened. All electrons are taken to have one mean free path λ, which isn't calculated. Correlations that make electrons heavier are left out."], "values": {"plasma_frequency_eV": 2.01, "rms_fermi_velocity_1e5_m_per_s": 2.61, "resistivity_times_mean_free_path_1e-16_ohm_m2": 34.3, "lowest_plasma_frequency_eV": 0.98, "highest_plasma_frequency_eV": 2.44, "resistivity_times_mean_free_path_along_best_axis_1e-16_ohm_m2": 22.9, "resistivity_times_mean_free_path_along_worst_axis_1e-16_ohm_m2": 117}, "structure": {"cell": {"a": 3.94, "b": 13.885, "c": 10.134}, "sites": [["Sr", "4c", 0, 0.2408, 0.25], ["Pd", "4c", 0, 0.5255, 0.25], ["Sc", "4a", 0, 0, 0], ["Se", "4c", 0, 0.9166, 0.25], ["Se", "8f", 0, 0.364, 0.5506]], "relaxed_in": "r²SCAN", "starting_structure": "a calculated one from the Open Quantum Materials Database"}, "ground_state": {"method": "r²SCAN", "program": "dft", "energy_above_hull_meV_per_atom": 114, "magnetic_order": "none"}, "notes_on_the_results": {"notes": ["The plasma frequency is 2.44 eV along a, 2.27 along c and 0.98 along b, with a root mean square of 2.01. On their own k-mesh, these sums have 0.52 states per eV and atom at the Fermi level.", "The resistivity times λ is 22.9 × 10⁻¹⁶ Ω m² along a, 28.2 along c and 117 along b, with a harmonic mean of 34.3."]}, "run_times": {"this_property": ["r²SCAN single point with band energies, 5 runs (12 atoms, 160 k-points): from 18 s (bands at 144 k-points) to 52 s (bands at 320 k-points) on 16 vCPUs (Intel Xeon), summing to 2.6 min.", "BoltzTraP2, band interpolation and Boltzmann transport, 3 runs (12 atoms, 5 bands): from 2 s (66 irreducible k-points) to 4 s (344 irreducible k-points) on 4 vCPUs (AMD EPYC), summing to 8 s.", "Together these used 43 vCPU-minutes."]}}